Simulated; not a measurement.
{"formula": "GaTe", "space_group": "C2/m", "property": "sound speeds, the Debye temperature, and rough estimates of the thermal conductivity", "method": {"name": "Christoffel's equation for sound, starting from the crystal as relaxed in BEEF-vdW", "program": "VASP 6.6.1", "run_in": "BEEF-vdW", "by_quantity": ["Debye temperature, longitudinal speed of sound, transverse speed of sound: BEEF-vdW, from the elastic constants"], "in_general": "The elastic constants, from strained cells in the ground state's own method, give the speeds and the Debye temperature. Cahill's model gives the conductivity of a glass, and Slack's formula a rough one for the crystal, with no scattering calculated and the anharmonicity guessed from Poisson's ratio. In our test on 51 measured crystals, with r²SCAN's elastic constants, Slack's was typically off by a factor of 2.6, either way. The ground state's own program gives the stresses. Our own scripts fit the elastic constants to them, and apply the published formulas."}, "values": {"longitudinal_sound_speed_of_a_polycrystal_in_km/s": 2.17, "shear_sound_speed_of_a_polycrystal_in_km/s": 1.29, "Debye_mean_of_the_sound_speeds_in_km/s": 1.21, "highest_sound_speed_in_any_direction_in_km/s": 3.47, "lowest_sound_speed_in_any_direction_in_km/s": 0.61, "acoustic_impedance_of_a_polycrystal_in_MRayl": 10.4, "Debye_temperature_from_the_elastic_constants_in_K": 110, "least_lattice_thermal_conductivity_at_300_K_by_Cahill's_model_in_W/(m_K)": 0.25, "lattice_thermal_conductivity_at_300_K_by_Slack's_formula_in_W/(m_K)": 0.5}, "structure": {"cell": {"a": 18.738, "b": 4.184, "c": 11.033, "beta": 107.62}, "sites": [["Ga", "4i", 0.0624, 0, 0.0835], ["Ga", "4i", 0.2642, 0, 0.697], ["Ga", "4i", 0.3613, 0, 0.5855], ["Te", "4i", 0.044, 0, 0.3222], ["Te", "4i", 0.3329, 0, 0.3297], ["Te", "4i", 0.3493, 0, 0.945]], "relaxed_in": "BEEF-vdW", "starting_structure": "a measured one from the Crystallography Open Database"}, "notes_on_the_results": {"notes": ["Sound, from the elastic constants by VASP's BEEF-vdW: in a polycrystal 2.17 km/s lengthwise and 1.29 in shear, from a bulk modulus of 11.9 GPa, a shear modulus of 8.0 GPa and a density of 4.77 g/cm³. Its acoustic impedance is 10.4 MRayl.", "The three waves' speeds in km/s are 1.84, 1.15 and 1.08 along a; 3.47, 1.81 and 0.61 along b; 2.51, 1.21 and 1.08 along c. Over all directions they range from 0.61 to 3.47.", "Debye temperature: 110 K, from a mean speed of 1.21 km/s, which is over the single crystal's directions and weights the slowest waves most.", "Cahill's model gives 0.25 W/(m K) at 300 K for the conductivity that its lattice would have as a glass, which is roughly the least that it could have.", "Slack's formula gives 0.46 W/(m K) at 300 K, for 12 atoms in the primitive cell and a Grüneisen parameter of 1.39, which is only guessed from Poisson's ratio, 0.23. No scattering of phonons was calculated."]}, "run_times": {"this_calculation": ["The learned potential PET-OMat, finite-difference Hessian to precondition DFT's relaxation, 9 runs (12 atoms): 10 to 12 s each on 4 vCPUs, summing to 1.7 min.", "VASP, BEEF-vdW relaxation in a fixed cell for the elastic constants, 9 runs (12 atoms, 60 k-points): from 5.0 min (3 steps) to 19 min (6 steps) on 16 vCPUs, summing to 99 min.", "Together these used 26 vCPU-hours."]}}